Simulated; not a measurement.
{"formula": "La3Sc7Ir4", "space_group": "C2/m", "property": "electric field gradients and quadrupole couplings", "method": {"name": "r²SCAN", "program": "dft", "known_error": "These runs use the DFT code's usual PAW data, as the ground state did."}, "notes": ["The gradients are for atoms at rest. Vzz is the tensor's principal value of largest size. A coupling is the size of eQVzz/h, for the isotope's tabulated quadrupole moment Q (Stone, IAEA, INDC(NDS)-0833, 2021). A site's number counts its element's sites in the structure's order.", "Spin–orbit coupling is left out, which can move the gradients at and beside Ir. In our tests it moved some heavy elements' by next to nothing, and Bi's in Bi₂Se₃ by over half.", "The gradients are those of the magnetic state, whose order, uneven filling of the orbitals or slight distortion can give a site a gradient or an asymmetry that the structure's symmetry forbids. Where it makes a site's atoms differ, the largest is given. An NQR line leaves out the hyperfine field of that order, which would split it.", "The remaining notes are on the crystal's structure and ground state.", "r²SCAN can give a metal moments that are too large, or that the real one lacks, and can choose the wrong order."], "caution": "Some of these results are doubtful; see the notes after them.", "structure": {"cell": {"a": 17.06, "b": 4.413, "c": 10.846, "beta": 127.32}, "sites": [["La", "2a", 0, 0, 0], ["La", "4i", 0.3043, 0, 0.3053], ["Sc", "2c", 0, 0, 0.5], ["Sc", "4i", 0.1662, 0, 0.4222], ["Sc", "4i", 0.305, 0, 0.9705], ["Sc", "4i", 0.4941, 0, 0.7137], ["Ir", "4i", 0.1079, 0, 0.8451], ["Ir", "4i", 0.3314, 0, 0.7185]], "relaxed_in": "r²SCAN", "starting_structure": "a calculated one from the Alexandria database"}, "values": {"sites": {"La1": {"Vzz_1e21_V_per_m2": 7.31, "asymmetry": 0.98, "isotope": "139La", "quadrupole_coupling_size_MHz": 36.4, "highest_NQR_line_MHz": 7.0}, "La2": {"Vzz_1e21_V_per_m2": 6.26, "asymmetry": 0.41, "isotope": "139La", "quadrupole_coupling_size_MHz": 31.2, "highest_NQR_line_MHz": 6.56}, "Sc1": {"Vzz_1e21_V_per_m2": -5.65, "asymmetry": 0.47, "isotope": "45Sc", "quadrupole_coupling_size_MHz": 30.0, "highest_NQR_line_MHz": 6.29}, "Sc2": {"Vzz_1e21_V_per_m2": 1.96, "asymmetry": 0.44, "isotope": "45Sc", "quadrupole_coupling_size_MHz": 10.4, "highest_NQR_line_MHz": 2.19}, "Sc3": {"Vzz_1e21_V_per_m2": -1.6, "asymmetry": 0.63, "isotope": "45Sc", "quadrupole_coupling_size_MHz": 8.49, "highest_NQR_line_MHz": 1.74}, "Sc4": {"Vzz_1e21_V_per_m2": 2.37, "asymmetry": 0.14, "isotope": "45Sc", "quadrupole_coupling_size_MHz": 12.6, "highest_NQR_line_MHz": 2.7}, "Ir1": {"Vzz_1e21_V_per_m2": -14.9, "asymmetry": 0.56, "Vzz_axis": "towards a neighbouring Sc", "isotope": "191Ir", "quadrupole_coupling_size_MHz": 293, "highest_NQR_line_MHz": 154}, "Ir2": {"Vzz_1e21_V_per_m2": -15.7, "asymmetry": 0.56, "Vzz_axis": "along c", "isotope": "191Ir", "quadrupole_coupling_size_MHz": 310, "highest_NQR_line_MHz": 163}}}, "ground_state": {"method": "r²SCAN", "program": "dft", "energy_above_hull_meV_per_atom": 100, "magnetic_order": "antiferromagnetic", "kind_of_order_is_decided_in_this_method": false}, "notes_on_the_results": {"notes": ["By Löwdin's projections in the DFT code, Ir1's d orbitals hold 8.17 electrons, and dxy + dx²−y² − (dxz + dyz)/2 − dz² is −0.01, with z along the axis of Vzz; Ir2's d orbitals hold 8.18 electrons, and dxy + dx²−y² − (dxz + dyz)/2 − dz² is +0.01, with z along the axis of Vzz. These counts move charge from anions to cations, so they compare only between sites with like neighbours, and to about 0.03 electron. A positive imbalance makes Vzz more positive, but uneven p orbitals, which aren't counted, often outweigh it.", "The gradient at Ir1 and Ir2 is less sure than the known error says.", "At La1, La2, Sc1, Sc2, Sc3 and Sc4, a coarser mesh of k-points may change the gradient by up to a quarter, or by 0.04 × 10²¹ V/m² where it is small.", "Where the asymmetry is near 1, Vzz's sign and axis say little.", "The remaining notes are on the crystal's structure and ground state.", "The magnetic order is undecided, since the lowest states are too close to rank with confidence."]}, "run_times": {"this_property": ["r²SCAN single point with electric field gradients (28 atoms, 160 k-points, spin-polarised): 2.9 min on 16 vCPUs (Intel Xeon).", "r²SCAN single point with electric field gradients on a coarser k-mesh as a check (28 atoms, 80 k-points, spin-polarised): 2.3 min on 16 vCPUs (Intel Xeon).", "r²SCAN single point (28 atoms, 160 k-points, spin-polarised): 4.4 min on 16 vCPUs (AMD EPYC).", "Together these used 2.6 vCPU-hours."]}}